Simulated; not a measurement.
{"formula": "GaTeCl", "space_group": "Pnnm", "property": "point defect", "of": {"defect": "interstitial H"}, "method": {"name": "r²SCAN+rVV10 supercell at one k-point, searched from several starting structures in PBEsol, corrected for its size, and set against HSE06's band edges", "program": "VASP 6.6.1, with our DFT code for the band edges and the permittivity, and pydefect 0.10.1 for the correction", "known_error": "Hydrogen's levels were 0.07 eV from measured ones on average in eight semiconductors, though in wide gaps it came out deep where a shallow state is also seen; formation energies were 0.5 eV off for Schottky and Frenkel pairs, nearly all in halides, and a like calculation of neutral oxygen vacancies was 0.8 eV off."}, "notes": ["Charges from +1 to −1 were calculated, in a supercell of 48 atoms whose images lie 10.0 Å apart. There, at one mean-value k-point, away from Γ, VASP relaxed eleven defect structures with PBEsol, and then, with r²SCAN+rVV10, the best at each charge that the defect held. A relaxation stops, often at its first step in the second functional, once it is predicted to gain under 4 meV more in the first or 8 meV in the second, and that gain is counted. One that runs out of steps may have up to 50 meV left. The size correction (after Kumagai and Oba) uses a static permittivity of 5.5 to 11.6 by axis.", "H₂ is taken as no richer than at 1000 K and 1 bar, and all else is at 0 K. Steam and hydrogen's other gaseous compounds are counted only as solids at 0 K, so in a crystal that hydrogen reduces easily the true formation energy is higher.", "Only its likeliest places were calculated, so a lower one may have been missed. Only the nearest neighbours are listed, so longer bonds may be left out. HSE06 often makes so wide a gap too narrow, by a few tenths of an eV or, in the widest, by over 2 eV, so levels may lie further from one edge or both than is given, and one just inside the true gap may be missed. The edges' error also passes into the formation energies of charged states, and of those with a shallow or localised carrier.", "The remaining notes are on the crystal's structure and ground state.", "The gap in r²SCAN+rVV10 is typically 20 to 30% too narrow, by our tests.", "With spin–orbit coupling a gap in r²SCAN+rVV10 is usually too narrow, so it needn't be nearer the real one than the gap without."], "caution": "Some of these results are doubtful; see the notes after them.", "values": {"host_band_gap_eV": 3.03, "stable_charges": [1, -1], "transition_levels": [{"charges": "+1/-1", "above_valence_band_eV": 1.71, "below_conduction_band_eV": 1.31}], "formation_energy_with_fermi_level_at_valence_band_top_eV": {"+1": 0.27, "-1": 3.7}, "formation_energy_with_fermi_level_in_mid_gap_eV": 1.78, "growth_for_these_energies": {"favours_the_defect": "most", "chemical_potentials_from_elements_at_0_K_eV": {"H": -0.71}, "in_equilibrium_with": ["H₂ gas at 1000 K and 1 bar"]}}, "structure": {"cell": {"a": 5.847, "b": 14.401, "c": 4.086}, "sites": [["Ga", "4g", 0.0168, 0.1875, 0], ["Te", "4g", 0.2417, 0.3455, 0], ["Cl", "4g", 0.2622, 0.0727, 0]], "relaxed_in": "r²SCAN+rVV10", "starting_structure": "a measured one from the Crystallography Open Database"}, "ground_state": {"method": "r²SCAN+rVV10", "program": "our DFT code", "energy_above_hull_meV_per_atom": 0, "magnetic_order": "none"}, "notes_on_the_results": {"notes": ["Aligned by the mean electrostatic potential, HSE06's valence-band top lies 0.25 eV below r²SCAN+rVV10's, and its conduction-band bottom 0.26 eV above r²SCAN+rVV10's, whose gap is 2.52 eV with the supercell's settings. These values leave out spin–orbit coupling, which narrows the ground state's gap by 0.16 eV. Unless it is said below, a deep level stays put while those edges move, so its depth changes by that edge's shift.", "The level (+1/−1) takes more than one electron at once (negative U), and there the charge 0 lies 0.59 eV higher with its electron self-trapped (and its self-interaction taken out).", "At a charge of +1, it has 2 Cl at 1.51 to 1.63 Å. At a charge of −1, it has 1 Ga at 1.56 Å, and one Ga atom has moved 1.0 Å towards it.", "At a charge of −1 at least one starting structure didn't settle, or rearranged the whole cell, and is left out.", "These further numbers aren't settled. The distortion that traps the electron costs 0.83 eV, so that its light would peak at 1.48 eV.", "With the Fermi level at the valence-band top, the formation energy is 2.58 eV at a charge of 0. By these runs that charge is never stable.", "The remaining notes are on the crystal's structure and ground state.", "Learned potentials relaxed some other structures of this formula and put them higher, and DFT didn't calculate them, so one may still be lower."]}, "run_times": {"this_property": ["Our DFT code, r²SCAN single point, 2 runs (12 atoms): 10 s (24 k-points) and 18 s (112 k-points) on 4 vCPUs (AMD EPYC).", "Our DFT code, r²SCAN single point with band energies (12 atoms, 24 k-points, bands at 58 k-points): 9 s on 16 vCPUs (AMD EPYC).", "Our DFT code, r²SCAN single point with band energies, 2 runs (12 atoms, 24 k-points): 8 s (bands at 7 k-points) and 17 s (bands at 27 k-points) on 4 vCPUs (AMD EPYC).", "Our DFT code, HSE06 single point with band energies (12 atoms, 24 k-points, bands at 2 k-points): 72 s on 16 vCPUs (AMD EPYC).", "Our DFT code, r²SCAN single point with band energies (12 atoms, 64 k-points, bands at 4 k-points): 17 s on 4 vCPUs (Intel Xeon).", "Our DFT code, r²SCAN DFPT Γ-point phonons, permittivity and Born charges with their ground state (12 atoms, 48 k-points, 210-point k-mesh for the density and further k-points of its own for the field's response): 1.7 min on 16 vCPUs (AMD EPYC).", "pydefect, finite-size charge corrections, 17 runs: 2 to 3 s each on 4 vCPUs (AMD EPYC), summing to 43 s.", "Its runs, timed or not, include those on the perfect crystal, and any on an element, but not those behind its hull of competing phases."]}}